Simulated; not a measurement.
{"formula": "NaLuSe2", "space_group": "R-3m", "property": "band gap", "method": {"name": "HSE06, without phonons or spin–orbit coupling, but for the values that name the coupling", "program": "dft", "known_error": "In our tests on 150 semiconductors to which it gave 1 to 4 eV, HSE06 missed the measured gap by 0.3 eV on average, and was up to about 1 eV too narrow in ionic ones."}, "notes": ["The change that spin–orbit coupling makes to the gap is from HSE06 made self-consistent with it.", "In our tests on 16 gaps under 4 eV, HSE06 with the coupling was 0.2 eV narrower than measured on average, and it can be 1 eV narrower in an ionic crystal.", "Coordinates of k are in the reciprocal axes of the conventional cell."], "values": {"band_gap_eV": 2.71, "gap_type": "indirect", "valence_top_at": "Γ", "conduction_bottom_at": "zone-boundary point k = (0, 0.5, 1)", "least_direct_gap_eV": 3.92, "least_direct_gap_at": "zone-boundary point k = (0, 0.5, 1)", "band_gap_with_spin_orbit_eV": 2.53, "least_direct_gap_with_spin_orbit_eV": 3.79}, "structure": {"cell": {"a": 4.028, "c": 20.588}, "sites": [["Na", "3a", 0, 0, 0], ["Lu", "3b", 0, 0, 0.5], ["Se", "6c", 0, 0, 0.2429]], "relaxed_in": "r²SCAN+rVV10", "starting_structure": "a calculated one, made by putting other elements into a structure from the Materials Project or the Crystallography Open Database and relaxing it with the learned potential PET-OMat"}, "ground_state": {"method": "r²SCAN+rVV10", "program": "dft", "energy_above_hull_meV_per_atom": 0, "band_gap_eV": 2.22, "magnetic_order": "none"}, "run_times": {"this_property": ["HSE06 single point with band energies (4 atoms, 108 k-points, bands at 3 k-points): 9 s on 16 vCPUs (AMD EPYC).", "r²SCAN+SOC single point with band energies (4 atoms, 64 k-points, with a search for the band edges over many further k-points): 8 s on 16 vCPUs (AMD EPYC).", "HSE06+SOC single point (4 atoms, 108 k-points): 36 s on 16 vCPUs (AMD EPYC).", "r²SCAN single point, 2 runs (4 atoms): 4 s (500 k-points) and 5 s (108 k-points) on 4 vCPUs (AMD EPYC).", "r²SCAN single point with band energies, 2 runs (4 atoms, 108 k-points): 3 s (bands at 9 k-points) and 4 s (bands at 68 k-points) on 4 vCPUs (AMD EPYC).", "Together these used 15 vCPU-minutes."]}}